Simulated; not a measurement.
{"formula": "RbBSe3", "space_group": "P2_1/c", "property": "point defect", "of": {"defect": "P on Se's site", "site": ["Se", "4e", 0.4427, 0.6805, 0.6767]}, "method": {"name": "r²SCAN+rVV10 supercell at one k-point, searched from several starting structures in PBEsol, corrected for its size, and set against HSE06's band edges", "program": "VASP 6.6.1, with our DFT code for the band edges and the permittivity, and pydefect 0.10.1 for the correction", "known_error": "Twenty-four acceptors' levels were 0.26 eV from measured ones on average, and mostly too deep; formation energies were 0.5 eV off for Schottky and Frenkel pairs, nearly all in halides, and a like calculation of neutral oxygen vacancies was 0.8 eV off."}, "notes": ["The remaining notes are on the crystal's structure and ground state.", "The gap in r²SCAN+rVV10 is typically 20 to 30% too narrow, by our tests."], "caution": "Some of these results are doubtful; see the notes after them.", "values": {"host_band_gap_eV": 2.5, "stable_charges": [1, 0, -1], "transition_levels": [{"charges": "+1/0", "above_valence_band_eV": 0.53, "below_conduction_band_eV": 1.97}, {"charges": "0/-1", "above_valence_band_eV": 0.86, "below_conduction_band_eV": 1.64}], "formation_energy_with_fermi_level_at_valence_band_top_eV": {"+1": 0.83, "0": 1.37, "-1": 2.23}, "formation_energy_with_fermi_level_in_mid_gap_eV": 0.98, "growth_for_these_energies": {"favours_the_defect": "most", "chemical_potentials_from_elements_at_0_K_eV": {"P": -0.53, "Se": -0.13}, "in_equilibrium_with": ["solid BP from the Materials Project", "solid Rb₄P₂Se₆ (structure by analogy)"]}, "unpaired_electrons": {"+1": 0, "0": 1, "-1": 0}, "capture_of_a_carrier": {"charge_before": 0, "captures": "electron", "zero_phonon_line_eV": 1.64, "relaxation_energy_eV": 1.03, "mean_phonon_energy_meV": 20, "huang_rhys_factor": 50.9, "classical_barrier_to_nonradiative_capture_eV": 0.09, "emission_peak_if_radiative_eV": 0.61, "emission_width_at_300_K_eV": 0.56}}, "structure": {"cell": {"a": 7.211, "b": 12.312, "c": 6.169, "beta": 105.11}, "sites": [["Rb", "4e", 0.2437, 0.0764, 0.2948], ["B", "4e", 0.1982, 0.7294, 0.1789], ["Se", "4e", 0.0353, 0.6921, 0.8633], ["Se", "4e", 0.2969, 0.5872, 0.3384], ["Se", "4e", 0.4427, 0.6805, 0.6767]], "relaxed_in": "r²SCAN+rVV10", "starting_structure": "a measured one from the Crystallography Open Database"}, "ground_state": {"method": "r²SCAN+rVV10", "program": "our DFT code", "energy_above_hull_meV_per_atom": 0, "magnetic_order": "none"}, "notes_on_the_results": {"notes": ["Charges from +1 to −1 were calculated, in a supercell of 60 atoms whose images lie 10.6 Å apart. There, at one mean-value k-point, away from Γ, VASP relaxed eleven defect structures with PBEsol, and then, with r²SCAN+rVV10, the best at each charge that the defect held. A relaxation stops, often at its first step in the second functional, once it is predicted to gain under 4 meV more in the first or 8 meV in the second, and that gain is counted. One that runs out of steps may have up to 50 meV left. The size correction (after Kumagai and Oba) uses a static permittivity of 6.1 to 9.7 by axis. Of three sites it is on the one that is lowest at a charge of −1, by 0.52 and 0.98 eV in PBEsol. Its other charges were started only there, and on another site its levels may differ.", "Aligned by the mean electrostatic potential, HSE06's valence-band top lies 0.33 eV below r²SCAN+rVV10's, and its conduction-band bottom 0.34 eV above r²SCAN+rVV10's, whose gap is 1.82 eV with the supercell's settings. Unless it is said below, a deep level stays put while those edges move, so its depth changes by that edge's shift.", "At a charge of −1, it has 1 B at 1.98 Å and 2 Se at 2.29 to 2.40 Å, where Se had 1 B at 2.09 Å and 1 Se at 2.37 Å, and lies 0.4 Å off the site, and one Se atom has moved 0.7 Å towards the defect's site. At a charge of 0, with one unpaired electron and 59% of the atoms' spin on one P, it has 1 B at 1.96 Å and 1 Se at 2.26 Å, where Se had 1 B at 2.09 Å and 1 Se at 2.37 Å. At a charge of +1, it has 1 B at 1.94 Å and 1 Se at 2.25 Å, where Se had 1 B at 2.09 Å and 1 Se at 2.37 Å, and lies 0.7 Å off the site.", "At a charge of 0 the defect can capture an electron from the conduction-band bottom, which frees 1.64 eV. The atoms then move, by 9.5 amu^½ Å in mass-weighted distance, and give 1.03 eV to phonons, so the emission peaks at 0.61 eV. Of that relaxation, 0.20 eV is the correction for the cell's size, mostly for the ions' polarisation beyond it. The motion and its forces are only those within the cell. By the forces that set off that motion, the phonons' mean energy is 20 meV, and so the Huang–Rhys factor is 51. That makes the band 0.34 eV wide at half its height in the cold, and 0.56 eV at 300 K. The two states' parabolas cross 0.09 eV up, which is the classical barrier to capture without light. Any error in HSE06's gap passes into these energies. Stiff modes rule the phonons' mean energy, so the Huang–Rhys factor is a lower bound. The electron is taken from its band's edge, though by this method it first traps itself in this crystal, by 0.83 eV, which would lower the zero-phonon line by as much. In our tests in GaN, this method's emission peaks were 0.15 to 0.9 eV too low.", "With the Fermi level less than 0.27 eV below the conduction-band bottom its energy is below zero, so it would form until it had pushed the Fermi level back.", "Only the nearest neighbours are listed, so longer bonds may be left out. HSE06 often makes so wide a gap too narrow, by a few tenths of an eV or, in the widest, by over 2 eV, so levels may lie further from one edge or both than is given, and one just inside the true gap may be missed. The edges' error also passes into the formation energies of charged states, and of those with a shallow or localised carrier."]}, "run_times": {"this_property": ["Our DFT code, r²SCAN single point (20 atoms, 18 k-points): 28 s on 4 vCPUs (AMD EPYC).", "Our DFT code, r²SCAN single point (20 atoms, 90 k-points): 13 s on 16 vCPUs (AMD EPYC).", "Our DFT code, r²SCAN single point with band energies, 3 runs (20 atoms, 18 k-points): from 12 s (bands at 24 k-points) to 17 s (bands at 60 k-points) on 16 vCPUs (AMD EPYC), summing to 42 s.", "Our DFT code, r²SCAN single point with band energies (20 atoms, 18 k-points, bands at 12 k-points): 42 s on 4 vCPUs (AMD EPYC).", "Our DFT code, HSE06 single point with band energies (20 atoms, 18 k-points, bands at 4 k-points): 1.8 min on 32 vCPUs (AMD EPYC).", "Our DFT code, r²SCAN single point with band energies (20 atoms, 40 k-points, bands at 4 k-points): 18 s on 4 vCPUs (AMD EPYC).", "Our DFT code, r²SCAN DFPT Γ-point phonons, permittivity and Born charges with their ground state (20 atoms, 40 k-points, further k-points of its own for the field's response): 3.2 min on 16 vCPUs (Intel Xeon).", "pydefect, finite-size charge corrections, 12 runs: 2 s each on 4 vCPUs (AMD EPYC), summing to 24 s.", "Its runs, timed or not, include those on the perfect crystal, and any on an element, but not those behind its hull of competing phases."]}}